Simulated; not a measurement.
{"material": "amorphous SiO₂/largely crystalline HfO₂ with an oxide layer of 50% Pm and 50% Zr, at 3.6×10¹⁴ cations/cm²", "family": "thinner and thicker dipole layers between amorphous silica and largely crystalline hafnia", "design": {"dopant": "Pm", "codopant": "Zr", "share": 50, "cations": 4}, "added_cations_1e14_per_cm2": {"Pm": 1.81, "Zr": 1.81}, "method": "Learned potentials made this structure. NEP89 quenched the two films, and PET-MAD relaxed them, and then, with every mass set to 25 u, melted the middle of the stack at 5000 K, held it at 3200 K for 4.5 ps, cooled it to 1400 K in 9 ps and then to 100 K, and relaxed it. r²SCAN in our DFT code at 500 eV (PAW, Γ point, dipole correction) then relaxed it for up to 12 steps, towards 0.12 eV/Å. Atoms tagged 0 stayed where the potentials put them, and those tagged 2 moved as one body. The undoped stacks' and crystalline oxides' values were calculated beforehand in our DFT code, with the same PAW files. A threshold shift is the vacuum step of a blank, which is the same stack with a layer of HfO₂, less this stack's. The learned potential is poor for open 4f shells, so it melted La in place of Pm, and only the DFT relaxation tells the two apart. There Pm is trivalent, with its 4f electrons held in the core, so their levels are left out of the gap. The blank's layer has as many cations as this one. What HSE06 adds to the blank is taken from a blank with eight. No cell was tested for whether bonds still join the silica to the hafnia.", "check_against_measurements": "At this dose the method failed its check. With La, Al and Y, mean shifts from the blank were 0.165 V off, where predicting no shift gives 0.166, though the three came out in the measured order. From the stack with no layer, which wasn't the check's zero, they were 0.05 V off. The measured values were interpolated or scaled from other doses, and the other elements and quantities are unchecked at this one. No measured shift was compared for Pm. No measured shift was compared for Zr.", "limits": "There is no silicon channel, gate metal or fixed charge, and the layer was put at the interface by hand. The potentials have no explicit long-range electrostatics. PET-MAD's energies favour large dipoles more than r²SCAN's do, so it probably exaggerates differences between layers. The slab's free faces can set its gap. The melt's height is fixed by an assumed volume for each oxide, which the added thickness mostly repeats.", "note": "This is one small glass. Its step scatters from glass to glass by 0.6 to 1.2 V, depending on the layer, so only the mean of many is a prediction. A state's shares are as our DFT code divides it among the atoms, and another division would give other shares.", "caution": "Some of these results are doubtful; see the notes after them.", "zero_of_the_shifts": "The blank only adds HfO₂ to HfO₂, which should shift nothing, yet its vacuum step lies 0.21 ± 0.05 V from that of the stack with no layer, for an unknown cause. So the zero of these shifts is unsure by about that much, and those from the blank were mostly more negative than the measured ones.", "threshold_shift_of_all_cells_V": {"mean": -0.258, "standard_error": 0.069, "cells": 127, "mean_from_the_stack_with_no_layer": -0.045}, "r2SCAN": {"vacuum_step_hafnia_less_silica_eV": -0.897, "slab_gap_eV": 4.068, "highest_filled_state_shares": {"O": 0.96, "Si": 0.0, "Hf": 0.04, "Pm": 0.0, "Zr": 0.0}, "lowest_empty_state_shares": {"O": 0.37, "Si": 0.01, "Hf": 0.31, "Pm": 0.02, "Zr": 0.3}, "threshold_shift_V": 0.205, "largest_force_left_eV_per_angstrom": 0.086, "dopants": {"Pm": {"effective_coordination_number": 5.73, "oxygen_bond_angstrom": 2.402, "share_of_its_oxygens_on_Si": 0.15, "share_of_its_oxygens_on_Hf": 0.85}, "Zr": {"effective_coordination_number": 4.87, "oxygen_bond_angstrom": 2.073, "share_of_its_oxygens_on_Si": 0.2, "share_of_its_oxygens_on_Hf": 0.8}}, "Si_O_Si_bridges": 44, "oxygens_on_one_Si": 8, "O_O_bonds": 0}, "structure_from_the_learned_potentials": {"cell_angstrom": [10.5, 10.5, 28.0], "elements": "O Si O O Si O O O O O O O Si Si O O Si Si O O Si O O O O O O Si Si O Si Si O Si Si Si O Si O O O Si Si O O O O O Si Si O O Si Si O O O O O O Si O O O O Si O O O O Si O O O O Hf O O Hf O O O O O O O Hf O O O O O O Hf O O O O Hf O O O Hf Hf O O Hf Hf O O O O O O O O Hf O Hf O Hf Hf O Hf O Hf O Hf O Hf Hf O Hf O O Hf O Hf Hf O O Hf O Hf O O O Pm O Zr O O Pm O Zr", "tags": "11101010001001110000010010011111101100010101111100010010000101001011001012222211221111222121212211221211112221111112122212222121211121212221121111111111111", "positions_angstrom": [[4.662, 4.261, 10.352], [0.696, 7.675, 10.807], [0.67, 1.324, 11.902], [10.174, 3.996, 5.295], [10.006, 1.146, 13.094], [6.128, 1.006, 5.772], [9.75, 10.225, 13.903], [4.032, 7.667, 8.396], [0.287, 7.834, 7.61], [8.171, 8.088, 7.96], [5.939, 0.416, 11.867], [9.475, 1.37, 5.686], [5.433, 10.312, 6.667], [3.96, 3.178, 9.324], [0.468, 6.087, 11.062], [8.484, 1.438, 12.537], [9.619, 8.668, 8.36], [2.504, 10.096, 6.928], [2.319, 4.42, 5.673], [2.261, 8.677, 6.126], [0.765, 8.012, 6.066], [6.939, 7.052, 10.032], [1.303, 0.606, 6.555], [10.314, 9.224, 5.455], [8.013, 7.617, 12.459], [5.412, 8.695, 6.349], [7.575, 3.194, 5.596], [4.809, 8.282, 13.51], [4.35, 0.064, 11.737], [5.004, 1.853, 9.563], [6.773, 7.006, 11.631], [7.105, 1.551, 11.707], [10.221, 3.982, 9.85], [4.936, 7.294, 7.092], [5.389, 4.244, 11.818], [2.025, 2.156, 11.332], [6.409, 2.52, 7.899], [6.594, 1.3, 8.96], [6.242, 6.45, 7.539], [2.54, 2.436, 9.78], [8.523, 5.543, 8.518], [0.318, 4.493, 11.268], [10.264, 0.127, 6.339], [7.643, 1.325, 10.141], [1.706, 3.715, 11.703], [10.0, 8.38, 9.911], [6.488, 5.454, 12.082], [0.628, 8.39, 12.228], [9.132, 2.937, 6.003], [0.816, 5.0, 5.927], [6.099, 10.469, 8.15], [2.162, 7.816, 10.163], [6.217, 2.586, 6.274], [9.75, 4.507, 8.392], [5.995, 8.596, 14.551], [9.269, 3.171, 7.607], [0.504, 5.069, 7.525], [4.152, 6.164, 6.215], [0.719, 6.55, 5.362], [4.112, 9.579, 10.481], [3.755, 4.588, 6.446], [4.213, 4.342, 12.892], [2.544, 9.824, 8.52], [3.454, 4.271, 8.009], [9.876, 4.069, 12.499], [7.463, 6.754, 8.532], [6.379, 2.953, 11.986], [6.231, 1.002, 14.713], [3.888, 0.28, 6.526], [4.923, 3.544, 5.947], [3.265, 8.693, 9.409], [9.679, 10.195, 7.802], [3.982, 0.577, 18.939], [2.715, 2.457, 20.685], [10.489, 2.449, 20.88], [4.119, 7.699, 21.176], [2.747, 0.7, 22.636], [7.999, 0.701, 22.637], [10.204, 4.328, 14.415], [4.034, 9.7, 13.127], [10.483, 5.946, 20.884], [7.993, 4.2, 22.651], [9.111, 4.261, 19.091], [6.311, 6.234, 17.739], [10.27, 2.599, 17.295], [3.49, 5.745, 16.616], [9.366, 4.196, 21.176], [2.743, 4.198, 22.646], [0.308, 0.694, 22.695], [1.376, 7.88, 17.66], [2.706, 5.943, 20.688], [6.923, 3.384, 17.715], [7.956, 5.944, 20.69], [3.513, 4.373, 14.735], [7.966, 2.46, 20.69], [10.49, 9.444, 20.877], [8.212, 1.333, 16.405], [3.949, 7.774, 19.014], [1.457, 2.448, 22.268], [7.996, 7.697, 22.641], [3.527, 8.91, 16.516], [5.554, 7.704, 22.705], [8.083, 5.885, 18.545], [7.928, 9.812, 18.62], [9.371, 0.66, 19.094], [4.937, 2.058, 16.686], [4.119, 4.2, 21.175], [6.708, 2.452, 22.272], [5.235, 9.448, 20.884], [4.437, 4.103, 19.033], [9.37, 9.762, 16.994], [9.064, 6.085, 16.842], [8.888, 7.782, 18.854], [5.399, 7.743, 12.099], [10.449, 2.068, 14.409], [0.304, 7.697, 22.7], [10.424, 1.009, 16.29], [5.559, 0.7, 22.698], [9.371, 7.695, 21.173], [5.552, 4.2, 22.704], [2.755, 9.446, 18.311], [4.125, 0.702, 21.172], [2.744, 7.697, 22.643], [6.703, 5.949, 22.276], [5.24, 2.452, 20.883], [6.719, 2.748, 15.706], [5.232, 5.952, 20.889], [9.712, 8.074, 13.56], [2.713, 9.447, 20.687], [4.457, 5.97, 18.312], [10.009, 7.869, 16.849], [3.3, 1.309, 11.953], [1.456, 9.444, 22.268], [0.656, 7.995, 15.145], [7.965, 9.447, 20.688], [8.574, 2.424, 18.427], [0.302, 4.196, 22.702], [9.376, 0.696, 21.17], [6.706, 9.449, 22.27], [6.644, 9.421, 17.158], [2.918, 2.578, 14.886], [1.452, 5.944, 22.272], [8.491, 8.198, 15.259], [5.237, 2.202, 18.581], [5.565, 4.367, 15.233], [1.577, 5.164, 14.839], [3.732, 7.266, 14.177], [3.809, 0.614, 15.324], [8.287, 3.942, 15.074], [2.465, 7.331, 15.774], [9.502, 6.135, 14.085], [6.838, 1.016, 18.864], [7.26, 6.116, 14.983], [1.648, 0.233, 17.024], [7.396, 9.963, 15.481]]}, "structure_after_r2SCAN": {"cell_angstrom": [10.5, 10.5, 28.0], "elements": "O Si O O Si O O O O O O O Si Si O O Si Si O O Si O O O O O O Si Si O Si Si O Si Si Si O Si O O O Si Si O O O O O Si Si O O Si Si O O O O O O Si O O O O Si O O O O Si O O O O Hf O O Hf O O O O O O O Hf O O O O O O Hf O O O O Hf O O O Hf Hf O O Hf Hf O O O O O O O O Hf O Hf O Hf Hf O Hf O Hf O Hf O Hf Hf O Hf O O Hf O Hf Hf O O Hf O Hf O O O Pm O Zr O O Pm O Zr", "tags": "11101010001001110000010010011111101100010101111100010010000101001011001012222211221111222121212211221211112221111112122212222121211121212221121111111111111", "positions_angstrom": [[4.74, 4.308, 10.284], [0.701, 7.706, 10.805], [0.655, 1.379, 11.852], [10.174, 3.996, 5.295], [9.988, 1.232, 13.035], [6.128, 1.006, 5.772], [9.751, 10.321, 13.864], [4.032, 7.667, 8.396], [0.287, 7.834, 7.61], [8.171, 8.088, 7.96], [5.93, 0.47, 11.822], [9.475, 1.37, 5.686], [5.433, 10.312, 6.667], [3.984, 3.207, 9.319], [0.437, 6.127, 11.052], [8.456, 1.509, 12.518], [9.619, 8.668, 8.36], [2.504, 10.096, 6.928], [2.319, 4.42, 5.673], [2.261, 8.677, 6.126], [0.765, 8.012, 6.066], [6.906, 7.079, 10.002], [1.303, 0.606, 6.555], [10.314, 9.224, 5.455], [7.992, 7.768, 12.357], [5.412, 8.695, 6.349], [7.575, 3.194, 5.596], [4.785, 8.319, 13.467], [4.34, 0.116, 11.724], [5.001, 1.86, 9.558], [6.753, 7.083, 11.6], [7.082, 1.617, 11.686], [10.227, 3.997, 9.847], [4.936, 7.294, 7.092], [5.412, 4.335, 11.775], [2.022, 2.215, 11.325], [6.409, 2.52, 7.899], [6.594, 1.3, 8.96], [6.242, 6.45, 7.539], [2.557, 2.495, 9.789], [8.523, 5.543, 8.518], [0.302, 4.534, 11.266], [10.264, 0.127, 6.339], [7.644, 1.372, 10.133], [1.693, 3.768, 11.709], [10.01, 8.413, 9.908], [6.517, 5.53, 12.076], [0.64, 8.439, 12.217], [9.132, 2.937, 6.003], [0.816, 5.0, 5.927], [6.099, 10.469, 8.15], [2.166, 7.814, 10.157], [6.217, 2.586, 6.274], [9.75, 4.507, 8.392], [5.996, 8.542, 14.496], [9.269, 3.171, 7.607], [0.504, 5.069, 7.525], [4.152, 6.164, 6.215], [0.719, 6.55, 5.362], [4.084, 9.608, 10.491], [3.755, 4.588, 6.446], [4.191, 4.475, 12.786], [2.544, 9.824, 8.52], [3.454, 4.271, 8.009], [9.844, 4.131, 12.483], [7.463, 6.754, 8.532], [6.367, 3.02, 11.99], [6.103, 1.059, 14.621], [3.888, 0.28, 6.526], [4.923, 3.544, 5.947], [3.268, 8.698, 9.412], [9.679, 10.195, 7.802], [3.936, 0.748, 18.815], [2.663, 2.637, 20.544], [10.438, 2.628, 20.739], [4.067, 7.878, 21.034], [2.696, 0.88, 22.495], [7.947, 0.88, 22.496], [10.144, 4.439, 14.402], [4.052, 9.778, 13.142], [10.431, 6.125, 20.743], [7.941, 4.379, 22.51], [9.055, 4.426, 18.953], [6.289, 6.355, 17.546], [10.189, 2.775, 17.098], [3.444, 5.904, 16.515], [9.314, 4.375, 21.034], [2.691, 4.377, 22.505], [0.257, 0.874, 22.554], [1.349, 8.084, 17.557], [2.655, 6.123, 20.547], [6.848, 3.526, 17.566], [7.905, 6.123, 20.549], [3.463, 4.529, 14.616], [7.914, 2.639, 20.549], [10.438, 9.623, 20.735], [8.129, 1.44, 16.262], [3.93, 7.951, 18.861], [1.405, 2.628, 22.127], [7.944, 7.876, 22.5], [3.485, 9.105, 16.333], [5.503, 7.883, 22.564], [8.037, 6.046, 18.424], [7.886, 9.996, 18.498], [9.329, 0.849, 18.947], [4.854, 2.176, 16.561], [4.067, 4.379, 21.034], [6.656, 2.631, 22.131], [5.184, 9.628, 20.742], [4.4, 4.282, 18.897], [9.339, 9.906, 16.889], [9.042, 6.208, 16.741], [8.842, 7.938, 18.735], [5.363, 7.801, 12.042], [10.425, 2.184, 14.32], [0.253, 7.876, 22.559], [10.377, 1.133, 16.165], [5.507, 0.879, 22.557], [9.319, 7.874, 21.031], [5.5, 4.379, 22.563], [2.748, 9.617, 18.152], [4.073, 0.881, 21.03], [2.692, 7.876, 22.502], [6.651, 6.128, 22.134], [5.188, 2.632, 20.741], [6.624, 2.859, 15.573], [5.181, 6.131, 20.748], [9.662, 8.145, 13.495], [2.662, 9.626, 20.546], [4.438, 6.136, 18.176], [9.964, 8.017, 16.772], [3.288, 1.356, 11.959], [1.404, 9.624, 22.126], [0.595, 8.061, 15.064], [7.914, 9.626, 20.547], [8.519, 2.601, 18.268], [0.25, 4.375, 22.56], [9.324, 0.875, 21.029], [6.654, 9.628, 22.128], [6.61, 9.525, 17.059], [2.897, 2.729, 14.706], [1.4, 6.123, 22.131], [8.46, 8.297, 15.196], [5.174, 2.37, 18.445], [5.512, 4.517, 15.126], [1.508, 5.295, 14.777], [3.664, 7.314, 14.067], [3.755, 0.776, 15.186], [8.211, 4.054, 15.027], [2.417, 7.475, 15.67], [9.395, 6.215, 14.005], [6.788, 1.186, 18.724], [7.259, 6.204, 14.996], [1.647, 0.42, 16.835], [7.33, 10.056, 15.376]]}, "notes_on_the_results": {"known_limit": "Where our DFT code holds a lanthanide's 4f shell in the core, it uses pslibrary's PAW files with an added f projector. That projector was set by agreement with VASP, so a repeat in VASP isn't wholly independent. "}, "run_times": ["melt and quench of 2 cells with the learned potential PET-MAD, 64 runs (155 atoms): 2,363 to 4,359 s each on 4 vCPUs (AMD EPYC, Intel Xeon).", "r²SCAN relaxation in our DFT code, 127 runs (155 atoms): 109 to 729 s each on 16 vCPUs (AMD EPYC, Intel Xeon).", "HSE06 single point in our DFT code, 4 runs (155 atoms): 402 to 594 s each on 16 vCPUs (AMD EPYC)."]}